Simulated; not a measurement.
{"material": "Mo₂C on AlGaAs₂(001)", "family": "semiconductors under one contact", "design": {"semiconductor": "AlGaAs2", "face": "(001)", "contact": "Mo2C"}, "name": "Mo₂C on AlGaAs₂(001)", "semiconductor": "AlGaAs2", "semiconductor_face": "(001)", "contact": "Mo2C", "contact_structure": "ζ-Fe₂N type", "contact_space_group": "Pbcn", "spin": "none, so any magnetic order is left out", "terminating_element": null, "segregated_element": null, "method": "Periodic cells of alternating semiconductor and contact, each with two interfaces and its own orientation of the contact, which takes the strain. The learned potential PET-MAD chose each cell's endings and arrangement. Our DFT code then relaxed all but the semiconductor's middle in r²SCAN (PAW, 480 eV). A barrier joins r²SCAN's Fermi level to the bulk's HSE06 band edges through the electrostatic potential in that middle, with spin–orbit coupling in the valence edge. It and the interface energy are means of the cell's two interfaces. The interface energy is against the bulk semiconductor and the strained contact, whose strain energy is the learned potential's, at the chemical potentials given, which are in the middle of any range that is left free, and against the pure element for any added atoms. That with no reservoir has each cell at the potentials that favour it least, of those that the two crystals allow with the difference between the two mixed elements held as given. A relaxation has settled once its forces are under 0.12 eV/Å and the next step promises under 0.03 eV, or once they are under 0.35 eV/Å and two steps have gained under 0.03 eV.", "check_against_measurements": {"summary": "The calculated electron barriers were compared with 84 published values, for cleanly laid metals and a few silicides on 16 semiconductors, and their difference between two semiconductors under one contact was 0.42 eV off (root mean square), or 0.38 eV without two partly finished cases. Diamond, SiC, GaN and ZnO were then set aside, as their barriers had been 0.6 to 1.2 eV off in separate checks of changing the contact, and on the other eleven it was 0.30 eV off, against 0.58 eV for predicting none, with barriers that were 0.16 eV too low on average, and nearly 0.4 eV on ZnS, ZnTe and CdTe. The difference between two contacts on one III–V crystal was worse than predicting none, and so was that between two nitrides or other such compounds on Si or Ge. On Ge, counting a later comparison, six of the seven contacts that were calculated under 0.35 eV measure 0.49 to 0.60. The ordered alloys, InAs, GaSb, AlSb, AlP, BP, BAs, BeTe, CdSe, the polar faces of CdS, compound contacts on any of these but Si and Ge, hole barriers, interface energies and the effect of changing the face are unchecked.", "properties": {"electron barrier": {"bar": "missed, with an error in a change of 0.42 eV, against a bar of 0.40 and 1.50 for predicting no change, once two partly finished cases are counted", "least_change_taken_as_resolved": "0.45 eV"}}, "failed": {"a barrier's change between two contacts on one III–V crystal": "an error in a change of 0.22 eV, against a bar of 0.40 and 0.17 for predicting no change", "a barrier's change between two nitrides or other such compounds on Si or Ge": "an error in a change of 0.36 eV, against a bar of 0.40 and 0.26 for predicting no change"}}, "notes": ["arsenic's chemical potential is against its layers as r²SCAN relaxed them, which lie much further apart than in grey arsenic", "every interface is clean and at 0 K; the search lets the outer 3 to 4 Å of each crystal mix, which for a reactive metal can take up most or all of the contact, as that may be only 11 Å thick", "the search is short and can miss the lowest arrangement, and the barriers have no image lowering or band bending", "the k-mesh is shifted to leave out the zone's centre, so states at a band's very edge aren't sampled; a negative barrier means that the Fermi level lies in the band, and its size is rough", "VASP supplied the band edges' small steps from the k-mesh to the true extrema, and the spin–orbit shift", "the two mixed elements' chemical potentials differ as the energies of formation of AlAs and GaAs do, or as nearly as the contact allows", "AlGaAs₂ is an ordered crystal, which stands for the alloy with equal parts", "a parent compound's calculated gap is 0.2 to 0.4 eV too narrow, so this crystal's is probably narrower than the real alloy's"], "caution": "Some of these results are doubtful; see the notes after them.", "electron_barrier_eV": 0.88, "hole_barrier_eV": 0.86, "hse06_band_gap_eV": 1.74, "interface_energy_J_per_m2": 1.86, "interface_energy_with_no_reservoir_J_per_m2": 2.09, "values_are": "means over the cells", "cells_without_a_result": 0, "barrier_standard_error_eV": 0.1, "barrier_standard_error_is": "from the 0.14 eV by which such a contact's cells usually scatter", "chemical_potentials_against_the_elements_eV": {"Al": -0.79, "Ga": -0.45, "As": -0.45, "Mo": -0.13, "C": -0.26}, "cells": [{"contact_face": "(011)", "contact_strains_percent": [3.1, -3.3], "area_angstrom2": 112.8, "formula": "C40Al27As57Ga28Mo87", "electron_barrier_eV": 0.86, "hole_barrier_eV": 0.88, "interface_energy_J_per_m2": 1.92, "rough_electron_barriers_at_the_semiconductors_upper_and_lower_faces_from_the_field_in_its_middle_eV": [0.99, 0.73], "depth_of_the_deepest_atom_whose_bonding_differs_from_the_bulks_angstrom": 4.4, "k_mesh": [4, 2, 1], "largest_force_eV_per_angstrom": 0.03, "relaxation_settled": true, "thickest_mixed_layer_angstrom": 0.3, "contact_atoms": 127, "contact_atoms_over_3.6_angstrom_from_the_semiconductors": 78, "structure_from_the_learned_potential": {"lattice_angstrom": [[4.015, 8.029, 0.0], [-12.044, 4.015, 0.0], [-3.647, -2.678, 36.467]], "species": ["Mo", "Mo", "Mo", "C", "C", "C", "Mo", "Mo", "Mo", "Mo", "Mo", "Mo", "C", "C", "C", "Mo", "Mo", "Mo", "Mo", "Mo", "Mo", "C", "C", "C", "Mo", "Mo", "Mo", "Mo", "Mo", "Mo", "Al", "Al", "Mo", "Al", "Al", "Al", "As", "Al", "As", "As", "As", "As", "As", "As", "Ga", "Ga", "Ga", "Ga", "Ga", "Ga", "Ga", "As", "As", "As", "As", "As", "As", "As", "Al", "Al", "Al", "Al", "Al", "Al", "Al", "As", "As", "As", "As", "As", "As", "As", "Ga", "Ga", "Ga", "Ga", "Ga", "Ga", "Ga", "As", "As", "As", "As", "As", "As", "As", "Al", "Al", "Al", "Al", "Al", "Al", "Al", "As", "As", "As", "As", "As", "As", "As", "Ga", "Ga", "Ga", "Ga", "Ga", "Ga", "Ga", "As", "As", "As", "As", "As", "As", "As", "Al", "Al", "Al", "Al", "Al", "Al", "Al", "As", "As", "As", "As", "As", "As", "As", "Ga", "Ga", "Ga", "Ga", "Ga", "Ga", "Ga", "As", "As", "As", "As", "As", "As", "As", "Mo", "Mo", "C", "As", "Mo", "Mo", "Mo", "Mo", "Mo", "Mo", "C", "C", "C", "Mo", "Mo", "Mo", "Mo", "Mo", "Mo", "C", "C", "C", "Mo", "Mo", "Mo", "Mo", "Mo", "Mo", "C", "C", "C", "Mo", "Mo", "Mo", "Mo", "Mo", "Mo", "C", "C", "C", "Mo", "Mo", "Mo", "Mo", "Mo", "Mo", "C", "C", "C", "Mo", "Mo", "Mo", "Mo", "Mo", "Mo", "C", "C", "C", "Mo", "Mo", "Mo", "Mo", "Mo", "Mo", "C", "C", "C", "Mo", "Mo", "Mo", "Mo", "Mo", "Mo", "C", "C", "C", "Mo", "Mo", "Mo", "Mo", "Mo", "Mo", "C", "C", "C", "Mo", "Mo", "Mo", "Mo", "Mo", "Mo", "C", "C", "C", "Mo", "Mo", "Mo"], "cartesian_positions_angstrom": [[-0.548, 9.347, -13.294], [2.155, 5.344, -13.24], [-7.243, 5.345, -13.222], [-2.46, 1.148, -12.973], [-5.133, 5.206, -12.974], [-7.775, 9.199, -12.93], [-0.347, 1.06, -12.68], [-3.032, 5.063, -12.652], [-5.656, 9.086, -12.642], [-2.916, 7.835, -12.433], [-9.591, 3.896, -12.334], [-0.226, 3.864, -12.324], [-0.813, 7.738, -11.991], [-10.187, 7.775, -11.895], [-7.486, 3.717, -11.923], [1.301, 7.475, -11.77], [-5.363, 3.538, -11.768], [-8.078, 7.549, -11.671], [-2.769, 2.405, -11.286], [-8.017, 10.49, -11.26], [-5.333, 6.44, -11.269], [-4.488, 8.279, -11.037], [-1.941, 4.276, -11.007], [-11.264, 4.337, -11.004], [-1.1, 6.141, -10.73], [-3.536, 10.059, -10.663], [-10.425, 6.142, -10.591], [-1.077, 9.076, -10.446], [1.767, 5.184, -10.327], [-7.718, 4.933, -10.201], [-1.023, 0.755, -10.017], [-6.299, 8.666, -9.961], [-3.608, 4.701, -9.742], [-0.615, 3.641, -9.677], [-9.97, 3.462, -9.645], [-3.177, 7.42, -9.631], [-8.604, 7.123, -9.184], [-5.838, 3.314, -9.067], [-5.742, 5.98, -8.826], [-3.49, 2.12, -8.762], [-8.443, 10.235, -8.663], [0.098, 5.972, -8.518], [-4.639, 9.701, -8.358], [0.377, 1.957, -8.249], [-8.159, 4.072, -7.5], [0.029, 8.045, -7.164], [-8.006, 8.274, -7.102], [-3.953, 4.401, -7.149], [-4.034, 7.656, -7.089], [-8.082, 11.988, -6.945], [-0.006, 4.083, -6.904], [-9.981, 4.014, -5.697], [2.068, 4.042, -5.644], [-6.079, 3.992, -5.834], [-6.032, 8.003, -5.657], [1.945, 8.044, -5.633], [-2.04, 4.012, -5.604], [-1.992, 8.03, -5.72], [-6.022, 10.037, -4.256], [-10.037, 6.022, -4.256], [-6.022, 2.007, -4.256], [-6.022, 6.022, -4.256], [2.007, 6.022, -4.256], [-2.007, 2.007, -4.256], [-2.007, 6.022, -4.256], [-4.015, 10.037, -2.844], [-8.029, 6.022, -2.844], [-4.015, 2.007, -2.844], [-4.015, 6.022, -2.844], [-8.029, 10.037, -2.844], [0.0, 2.007, -2.844], [0.0, 6.022, -2.844], [-8.029, 4.015, -1.422], [-8.029, 8.029, -1.422], [-4.015, 4.015, -1.422], [-4.015, 8.029, -1.422], [0.0, 0.0, -1.422], [0.0, 4.015, -1.422], [0.0, 8.029, -1.422], [-10.037, 4.015, 0.0], [2.007, 4.015, 0.0], [-6.022, 4.015, 0.0], [-6.022, 8.029, 0.0], [2.007, 8.029, 0.0], [-2.007, 4.015, 0.0], [-2.007, 8.029, 0.0], [-6.022, 10.037, 1.411], [-10.037, 6.022, 1.411], [-6.022, 2.007, 1.411], [-6.022, 6.022, 1.411], [2.007, 6.022, 1.411], [-2.007, 2.007, 1.411], [-2.007, 6.022, 1.411], [-4.015, 10.037, 2.822], [-8.029, 6.022, 2.822], [-4.015, 2.007, 2.822], [-4.015, 6.022, 2.822], [-8.029, 10.037, 2.822], [0.0, 2.007, 2.822], [0.0, 6.022, 2.822], [-8.029, 4.015, 4.245], [-8.029, 8.029, 4.245], [-4.015, 4.015, 4.245], [-4.015, 8.029, 4.245], [0.0, 0.0, 4.245], [0.0, 4.015, 4.245], [0.0, 8.029, 4.245], [-10.043, 4.037, 5.676], [1.992, 3.979, 5.699], [-6.008, 4.048, 5.642], [-6.022, 8.038, 5.659], [2.011, 8.028, 5.677], [-2.007, 3.972, 5.697], [-2.003, 8.013, 5.67], [-5.978, 2.039, 7.008], [-6.067, 10.052, 7.053], [2.02, 6.013, 7.066], [-5.997, 6.042, 7.07], [-2.058, 5.994, 7.076], [-1.965, 1.964, 7.153], [-10.087, 5.995, 7.165], [-3.988, 10.064, 8.355], [-0.035, 5.995, 8.432], [-7.991, 6.023, 8.461], [-4.022, 2.086, 8.504], [-8.042, 10.069, 8.499], [-4.034, 6.058, 8.567], [-0.022, 1.889, 8.708], [-0.188, 8.037, 9.768], [-7.862, 3.991, 9.783], [-4.001, 8.162, 9.854], [-7.921, 8.028, 9.862], [0.095, 4.034, 9.922], [-3.961, 4.062, 10.037], [-8.034, 11.876, 10.278], [-9.906, 7.894, 11.247], [-5.929, 8.543, 11.286], [-6.045, 3.708, 11.324], [-1.87, 4.381, 11.437], [-9.545, 4.107, 11.587], [-2.097, 8.085, 11.578], [1.255, 7.864, 11.686], [-7.261, 10.451, 12.516], [-1.904, 2.091, 12.554], [0.094, 2.177, 12.695], [-4.692, 6.245, 12.815], [-0.589, 6.218, 12.968], [-3.141, 10.142, 13.01], [-9.976, 6.121, 13.056], [-0.369, 8.955, 13.436], [-6.841, 4.898, 13.453], [2.383, 4.995, 13.468], [3.072, 6.926, 13.572], [-7.596, 8.676, 13.551], [-3.624, 2.787, 13.574], [-5.553, 8.592, 13.887], [-2.763, 4.618, 13.933], [-0.075, 0.659, 14.132], [-2.778, 7.448, 14.091], [-9.421, 3.438, 14.139], [-0.125, 3.531, 14.317], [-8.618, 5.33, 14.516], [0.642, 5.449, 14.539], [-2.078, 9.387, 14.578], [1.482, 7.316, 14.879], [-5.233, 3.26, 14.871], [-7.936, 7.239, 14.95], [-7.767, 10.095, 15.276], [-2.451, 2.133, 15.299], [-5.157, 6.115, 15.334], [-3.043, 5.964, 15.564], [-5.702, 9.924, 15.553], [-0.348, 1.988, 15.687], [-0.965, 5.854, 15.858], [-3.654, 9.806, 15.892], [-10.25, 5.813, 15.909], [-0.848, 8.653, 16.195], [-7.531, 4.595, 16.226], [1.83, 4.652, 16.224], [-5.422, 4.482, 16.585], [-8.107, 8.51, 16.595], [1.259, 8.545, 16.581], [-3.31, 4.358, 16.898], [-5.982, 8.323, 16.897], [-0.641, 0.347, 16.951], [-0.547, 3.213, 17.325], [-3.228, 7.184, 17.298], [-5.907, 11.192, 17.266], [-2.458, 9.066, 17.529], [-9.142, 5.043, 17.544], [0.207, 5.109, 17.524], [-5.665, 2.91, 17.902], [-8.369, 6.934, 17.922], [1.035, 6.962, 17.893], [-2.987, 1.778, 18.225], [-5.656, 5.774, 18.22], [-8.34, 9.81, 18.213], [-2.184, 3.667, 18.586], [-4.859, 7.664, 18.579], [-7.518, 11.678, 18.583], [-4.08, 9.561, 18.808], [-10.748, 5.542, 18.853], [-1.404, 5.563, 18.824], [-1.316, 8.406, 19.221], [-8.003, 4.376, 19.211], [1.355, 4.399, 19.217], [-5.9, 4.195, 19.546], [-8.591, 8.242, 19.549], [0.79, 8.228, 19.556], [-3.796, 4.097, 19.877], [-6.481, 8.12, 19.871], [2.901, 8.126, 19.892], [-3.711, 6.906, 20.19], [-6.395, 10.926, 20.206], [-1.028, 2.892, 20.204], [-8.294, 2.772, 20.508], [1.071, 2.8, 20.53], [-1.601, 6.798, 20.52], [-6.192, 2.598, 20.849], [-8.874, 6.644, 20.858], [0.503, 6.634, 20.87], [-3.416, 1.443, 21.257], [-6.102, 5.477, 21.216], [-8.763, 9.493, 21.25], [-5.326, 7.364, 21.494], [-7.987, 11.385, 21.526], [-2.626, 3.326, 21.51], [-4.521, 9.241, 21.859], [-11.183, 5.232, 21.875], [-1.829, 5.216, 21.859], [-1.837, 8.078, 22.156], [-8.54, 4.072, 22.132], [0.855, 4.075, 22.179], [-5.048, 1.922, 22.508], [-7.727, 5.961, 22.473], [1.666, 5.964, 22.51], [-6.948, 7.854, 22.791], [2.471, 7.834, 22.864], [-4.237, 3.787, 22.798]]}, "structure_relaxed_in_r2scan": {"lattice_angstrom": [[4.015, 8.029, 0.0], [-12.044, 4.015, 0.0], [-3.558, -2.626, 36.477]], "species": ["Mo", "Mo", "Mo", "C", "C", "C", "Mo", "Mo", "Mo", "Mo", "Mo", "Mo", "C", "C", "C", "Mo", "Mo", "Mo", "Mo", "Mo", "Mo", "C", "C", "C", "Mo", "Mo", "Mo", "Mo", "Mo", "Mo", "Al", "Al", "Mo", "Al", "Al", "Al", "As", "Al", "As", "As", "As", "As", "As", "As", "Ga", "Ga", "Ga", "Ga", "Ga", "Ga", "Ga", "As", "As", "As", "As", "As", "As", "As", "Al", "Al", "Al", "Al", "Al", "Al", "Al", "As", "As", "As", "As", "As", "As", "As", "Ga", "Ga", "Ga", "Ga", "Ga", "Ga", "Ga", "As", "As", "As", "As", "As", "As", "As", "Al", "Al", "Al", "Al", "Al", "Al", "Al", "As", "As", "As", "As", "As", "As", "As", "Ga", "Ga", "Ga", "Ga", "Ga", "Ga", "Ga", "As", "As", "As", "As", "As", "As", "As", "Al", "Al", "Al", "Al", "Al", "Al", "Al", "As", "As", "As", "As", "As", "As", "As", "Ga", "Ga", "Ga", "Ga", "Ga", "Ga", "Ga", "As", "As", "As", "As", "As", "As", "As", "Mo", "Mo", "C", "As", "Mo", "Mo", "Mo", "Mo", "Mo", "Mo", "C", "C", "C", "Mo", "Mo", "Mo", "Mo", "Mo", "Mo", "C", "C", "C", "Mo", "Mo", "Mo", "Mo", "Mo", "Mo", "C", "C", "C", "Mo", "Mo", "Mo", "Mo", "Mo", "Mo", "C", "C", "C", "Mo", "Mo", "Mo", "Mo", "Mo", "Mo", "C", "C", "C", "Mo", "Mo", "Mo", "Mo", "Mo", "Mo", "C", "C", "C", "Mo", "Mo", "Mo", "Mo", "Mo", "Mo", "C", "C", "C", "Mo", "Mo", "Mo", "Mo", "Mo", "Mo", "C", "C", "C", "Mo", "Mo", "Mo", "Mo", "Mo", "Mo", "C", "C", "C", "Mo", "Mo", "Mo", "Mo", "Mo", "Mo", "C", "C", "C", "Mo", "Mo", "Mo"], "cartesian_positions_angstrom": [[-0.606, 9.357, -13.349], [2.082, 5.338, -13.3], [-7.337, 5.347, -13.241], [-2.534, 1.156, -12.99], [-5.225, 5.191, -12.983], [-7.856, 9.198, -12.955], [-0.425, 1.107, -12.672], [-3.108, 5.062, -12.623], [-5.739, 9.083, -12.657], [-3.043, 7.802, -12.434], [-9.71, 3.898, -12.34], [-0.337, 3.882, -12.325], [-0.924, 7.755, -12.054], [-10.275, 7.825, -11.908], [-7.6, 3.709, -11.969], [1.176, 7.456, -11.82], [-5.485, 3.535, -11.767], [-8.17, 7.535, -11.674], [-2.844, 2.366, -11.259], [-8.083, 10.469, -11.316], [-5.453, 6.407, -11.285], [-4.594, 8.237, -11.055], [-2.014, 4.25, -10.993], [-11.391, 4.369, -11.026], [-1.229, 6.182, -10.766], [-3.718, 10.067, -10.702], [-10.52, 6.188, -10.608], [-1.271, 9.14, -10.582], [1.67, 5.279, -10.389], [-7.796, 4.897, -10.211], [-1.202, 0.694, -10.002], [-6.409, 8.657, -9.948], [-3.676, 4.575, -9.779], [-0.622, 3.704, -9.688], [-10.056, 3.558, -9.664], [-3.29, 7.364, -9.601], [-8.648, 7.044, -9.187], [-6.002, 3.279, -9.089], [-5.767, 5.97, -8.836], [-3.72, 1.978, -8.787], [-8.522, 10.233, -8.692], [-0.004, 5.981, -8.524], [-4.91, 9.819, -8.358], [0.22, 1.921, -8.281], [-8.144, 4.15, -7.51], [0.017, 8.029, -7.107], [-8.003, 8.274, -7.141], [-3.933, 4.279, -7.191], [-4.048, 7.791, -7.157], [-8.053, 11.947, -6.936], [-0.031, 4.085, -6.926], [-9.962, 4.02, -5.693], [2.052, 4.036, -5.668], [-6.05, 3.999, -5.803], [-6.034, 8.006, -5.666], [1.969, 8.033, -5.625], [-2.049, 4.007, -5.609], [-2.017, 8.044, -5.707], [-6.022, 10.037, -4.256], [-10.037, 6.022, -4.256], [-6.022, 2.007, -4.256], [-6.022, 6.022, -4.256], [2.007, 6.022, -4.256], [-2.007, 2.007, -4.256], [-2.007, 6.022, -4.256], [-4.015, 10.037, -2.844], [-8.029, 6.022, -2.844], [-4.015, 2.007, -2.844], [-4.015, 6.022, -2.844], [-8.029, 10.037, -2.844], [0.0, 2.007, -2.844], [0.0, 6.022, -2.844], [-8.029, 4.015, -1.422], [-8.029, 8.029, -1.422], [-4.015, 4.015, -1.422], [-4.015, 8.029, -1.422], [0.0, 0.0, -1.422], [0.0, 4.015, -1.422], [0.0, 8.029, -1.422], [-10.037, 4.015, 0.0], [2.007, 4.015, 0.0], [-6.022, 4.015, 0.0], [-6.022, 8.029, 0.0], [2.007, 8.029, 0.0], [-2.007, 4.015, 0.0], [-2.007, 8.029, 0.0], [-6.022, 10.037, 1.411], [-10.037, 6.022, 1.411], [-6.022, 2.007, 1.411], [-6.022, 6.022, 1.411], [2.007, 6.022, 1.411], [-2.007, 2.007, 1.411], [-2.007, 6.022, 1.411], [-4.015, 10.037, 2.822], [-8.029, 6.022, 2.822], [-4.015, 2.007, 2.822], [-4.015, 6.022, 2.822], [-8.029, 10.037, 2.822], [0.0, 2.007, 2.822], [0.0, 6.022, 2.822], [-8.029, 4.015, 4.245], [-8.029, 8.029, 4.245], [-4.015, 4.015, 4.245], [-4.015, 8.029, 4.245], [0.0, 0.0, 4.245], [0.0, 4.015, 4.245], [0.0, 8.029, 4.245], [-10.039, 4.038, 5.661], [1.991, 3.984, 5.687], [-6.006, 4.041, 5.631], [-6.02, 8.033, 5.646], [2.011, 8.031, 5.667], [-2.007, 3.974, 5.687], [-2.001, 8.011, 5.664], [-5.968, 2.035, 7.008], [-6.076, 10.047, 7.036], [2.018, 6.017, 7.066], [-5.986, 6.034, 7.058], [-2.045, 5.992, 7.084], [-1.956, 1.966, 7.148], [-10.083, 6.0, 7.152], [-3.992, 10.059, 8.325], [-0.028, 6.017, 8.45], [-7.982, 6.039, 8.44], [-4.012, 2.101, 8.497], [-8.037, 10.07, 8.486], [-4.03, 6.045, 8.57], [-0.009, 1.875, 8.69], [-0.174, 8.076, 9.81], [-7.848, 3.998, 9.742], [-3.977, 8.165, 9.846], [-7.869, 8.039, 9.872], [0.112, 4.032, 9.907], [-3.955, 4.053, 10.078], [-8.011, 11.876, 10.31], [-9.873, 7.867, 11.188], [-5.876, 8.612, 11.279], [-6.071, 3.67, 11.309], [-1.859, 4.314, 11.434], [-9.441, 4.134, 11.617], [-2.12, 8.073, 11.597], [1.244, 7.726, 11.745], [-7.237, 10.472, 12.516], [-1.959, 2.031, 12.576], [0.053, 2.206, 12.694], [-4.744, 6.175, 12.849], [-0.684, 6.195, 13.014], [-3.213, 10.102, 13.01], [-10.023, 6.127, 13.033], [-0.388, 8.906, 13.447], [-6.902, 4.852, 13.433], [2.33, 5.032, 13.428], [3.06, 6.938, 13.542], [-7.606, 8.701, 13.508], [-3.678, 2.773, 13.532], [-5.555, 8.61, 13.904], [-2.809, 4.622, 13.953], [-0.086, 0.662, 14.125], [-2.79, 7.459, 14.149], [-9.445, 3.484, 14.179], [-0.185, 3.546, 14.332], [-8.64, 5.366, 14.519], [0.627, 5.45, 14.532], [-2.09, 9.403, 14.555], [1.402, 7.358, 14.796], [-5.275, 3.283, 14.818], [-7.984, 7.283, 14.915], [-7.79, 10.092, 15.235], [-2.489, 2.148, 15.292], [-5.18, 6.166, 15.364], [-3.068, 5.952, 15.566], [-5.719, 9.948, 15.543], [-0.391, 1.979, 15.671], [-0.964, 5.865, 15.862], [-3.669, 9.813, 15.875], [-10.295, 5.813, 15.893], [-0.872, 8.681, 16.215], [-7.546, 4.63, 16.234], [1.822, 4.645, 16.214], [-5.44, 4.492, 16.558], [-8.134, 8.495, 16.589], [1.231, 8.523, 16.55], [-3.347, 4.356, 16.902], [-6.018, 8.352, 16.894], [-0.685, 0.357, 16.948], [-0.562, 3.223, 17.307], [-3.26, 7.213, 17.271], [-5.938, 11.211, 17.267], [-2.505, 9.107, 17.517], [-9.169, 5.069, 17.526], [0.194, 5.119, 17.521], [-5.696, 2.939, 17.909], [-8.346, 6.944, 17.946], [1.0, 6.967, 17.913], [-3.002, 1.806, 18.195], [-5.672, 5.81, 18.207], [-8.374, 9.838, 18.187], [-2.187, 3.688, 18.569], [-4.866, 7.686, 18.56], [-7.54, 11.709, 18.574], [-4.108, 9.59, 18.809], [-10.775, 5.578, 18.828], [-1.425, 5.59, 18.817], [-1.326, 8.45, 19.198], [-8.025, 4.399, 19.202], [1.35, 4.43, 19.209], [-5.927, 4.23, 19.536], [-8.602, 8.285, 19.547], [0.774, 8.265, 19.544], [-3.81, 4.135, 19.856], [-6.493, 8.156, 19.856], [2.879, 8.161, 19.889], [-3.72, 6.94, 20.198], [-6.406, 10.966, 20.185], [-1.035, 2.92, 20.194], [-8.304, 2.799, 20.509], [1.062, 2.815, 20.523], [-1.611, 6.84, 20.505], [-6.201, 2.623, 20.827], [-8.889, 6.68, 20.861], [0.479, 6.666, 20.853], [-3.434, 1.485, 21.232], [-6.117, 5.497, 21.218], [-8.787, 9.524, 21.265], [-5.354, 7.398, 21.477], [-8.006, 11.412, 21.523], [-2.645, 3.366, 21.49], [-4.556, 9.275, 21.865], [-11.214, 5.256, 21.875], [-1.882, 5.256, 21.85], [-1.842, 8.134, 22.128], [-8.577, 4.114, 22.112], [0.843, 4.127, 22.129], [-5.057, 1.969, 22.528], [-7.739, 5.994, 22.482], [1.637, 6.022, 22.52], [-6.963, 7.898, 22.764], [2.448, 7.904, 22.84], [-4.28, 3.868, 22.744]]}}, {"contact_face": "(111)", "contact_strains_percent": [4.3, -5.7], "area_angstrom2": 96.7, "formula": "C32Al24As56Ga24Mo69", "electron_barrier_eV": 0.9, "hole_barrier_eV": 0.83, "interface_energy_J_per_m2": 1.79, "rough_electron_barriers_at_the_semiconductors_upper_and_lower_faces_from_the_field_in_its_middle_eV": [0.8, 1.01], "k_mesh": [4, 2, 1], "largest_force_eV_per_angstrom": 0.081, "relaxation_settled": true, "thickest_mixed_layer_angstrom": 0.0, "contact_atoms": 101, "contact_atoms_over_3.6_angstrom_from_the_semiconductors": 61, "structure_from_the_learned_potential": {"lattice_angstrom": [[8.029, 0.0, 0.0], [0.0, 12.044, 0.0], [1.839, -3.44, 37.543]], "species": ["Mo", "Mo", "Mo", "Mo", "Mo", "Mo", "C", "C", "Mo", "C", "C", "Mo", "Mo", "C", "C", "Mo", "C", "C", "Mo", "Mo", "Mo", "Mo", "Mo", "Mo", "Mo", "Mo", "As", "As", "As", "As", "As", "As", "As", "Al", "Al", "Al", "Al", "Al", "Al", "As", "As", "As", "As", "As", "As", "Ga", "Ga", "Ga", "Ga", "Ga", "Ga", "As", "As", "As", "As", "As", "As", "Al", "Al", "Al", "Al", "Al", "Al", "As", "As", "As", "As", "As", "As", "Ga", "Ga", "Ga", "Ga", "Ga", "Ga", "As", "As", "As", "As", "As", "As", "Al", "Al", "Al", "Al", "Al", "Al", "As", "As", "As", "As", "As", "As", "Ga", "Ga", "Ga", "Ga", "Ga", "Ga", "As", "As", "As", "As", "As", "As", "Al", "Al", "Al", "Al", "Al", "Al", "As", "As", "As", "As", "As", "As", "Ga", "Ga", "Ga", "Ga", "Ga", "Ga", "As", "As", "As", "As", "As", "As", "As", "Mo", "Mo", "Mo", "Mo", "Mo", "Mo", "Mo", "Mo", "Mo", "C", "C", "C", "C", "Mo", "Mo", "Mo", "Mo", "C", "C", "C", "C", "Mo", "Mo", "Mo", "Mo", "Mo", "Mo", "Mo", "Mo", "Mo", "Mo", "Mo", "Mo", "C", "C", "C", "C", "Mo", "Mo", "Mo", "Mo", "C", "C", "C", "C", "Mo", "Mo", "Mo", "Mo", "Mo", "Mo", "Mo", "Mo", "Mo", "Mo", "Mo", "Mo", "C", "C", "C", "C", "Mo", "Mo", "Mo", "Mo", "C", "C", "C", "C", "Mo", "Mo", "Mo", "Mo", "Mo", "Mo"], "cartesian_positions_angstrom": [[7.283, 11.93, -15.662], [3.272, 5.898, -15.603], [0.726, 9.243, -15.107], [4.624, 3.238, -15.05], [4.283, 0.41, -14.855], [0.282, 6.453, -14.757], [5.031, 5.285, -14.599], [7.01, 8.207, -14.585], [5.638, 9.87, -14.569], [0.946, 11.194, -14.502], [2.979, 2.133, -14.454], [1.672, 3.868, -14.16], [1.232, 1.138, -14.048], [6.022, 11.765, -13.959], [2.092, 5.864, -13.824], [5.351, 7.214, -13.817], [7.994, 2.758, -13.756], [4.014, 8.953, -13.795], [6.751, 4.41, -13.712], [2.803, 10.656, -13.628], [2.403, 7.781, -13.439], [6.317, 1.651, -13.274], [3.814, 4.95, -12.926], [7.631, 11.167, -12.85], [7.663, 8.615, -12.613], [3.708, 2.108, -12.538], [7.456, 6.176, -12.157], [1.838, 0.095, -11.594], [5.592, 3.711, -11.482], [1.924, 3.972, -11.464], [5.47, 7.718, -11.328], [5.634, 0.244, -11.239], [1.737, 8.187, -11.111], [6.363, 10.014, -10.406], [2.088, 2.024, -9.963], [1.921, 5.999, -9.939], [5.871, 5.762, -9.852], [2.13, 10.21, -9.865], [6.056, 2.014, -9.709], [4.262, 10.065, -8.694], [0.033, 10.113, -8.578], [7.939, 5.98, -8.516], [0.103, 2.036, -8.486], [3.89, 5.962, -8.453], [3.993, 2.022, -8.412], [4.025, 8.094, -7.173], [8.018, 8.068, -7.147], [4.076, 11.972, -7.121], [8.052, 12.039, -7.077], [-0.013, 4.036, -7.055], [3.944, 4.008, -7.0], [6.047, 0.004, -5.659], [6.0, 4.01, -5.654], [6.016, 8.038, -5.698], [2.053, -0.017, -5.685], [1.958, 4.016, -5.612], [2.013, 8.041, -5.716], [6.022, 10.037, -4.256], [6.022, 2.007, -4.256], [6.022, 6.022, -4.256], [2.007, 10.037, -4.256], [2.007, 2.007, -4.256], [2.007, 6.022, -4.256], [0.0, 10.037, -2.844], [0.0, 2.007, -2.844], [0.0, 6.022, -2.844], [4.015, 10.037, -2.844], [4.015, 2.007, -2.844], [4.015, 6.022, -2.844], [0.0, 0.0, -1.422], [8.029, 4.015, -1.422], [8.029, 8.029, -1.422], [4.015, 12.044, -1.422], [4.015, 4.015, -1.422], [4.015, 8.029, -1.422], [6.022, 0.0, 0.0], [6.022, 4.015, 0.0], [6.022, 8.029, 0.0], [2.007, 0.0, 0.0], [2.007, 4.015, 0.0], [2.007, 8.029, 0.0], [6.022, 10.037, 1.411], [6.022, 2.007, 1.411], [6.022, 6.022, 1.411], [2.007, 10.037, 1.411], [2.007, 2.007, 1.411], [2.007, 6.022, 1.411], [0.0, 10.037, 2.822], [0.0, 2.007, 2.822], [0.0, 6.022, 2.822], [4.015, 10.037, 2.822], [4.015, 2.007, 2.822], [4.015, 6.022, 2.822], [0.0, 0.0, 4.245], [8.029, 4.015, 4.245], [8.029, 8.029, 4.245], [4.015, 12.044, 4.245], [4.015, 4.015, 4.245], [4.015, 8.029, 4.245], [6.027, 0.027, 5.667], [6.027, 3.989, 5.688], [6.014, 8.002, 5.704], [2.015, 0.015, 5.668], [2.005, 4.031, 5.668], [2.003, 7.992, 5.676], [2.008, 10.022, 7.015], [5.953, 10.062, 7.035], [1.994, 2.037, 7.071], [6.013, 5.972, 7.119], [1.977, 6.0, 7.127], [6.113, 2.0, 7.134], [8.001, 10.078, 8.361], [4.027, 2.034, 8.422], [3.956, 10.034, 8.511], [3.992, 6.022, 8.562], [8.004, 5.853, 8.577], [0.09, 2.128, 8.614], [0.071, 8.014, 9.628], [0.042, 0.004, 9.808], [3.801, 0.053, 9.833], [4.141, 3.966, 9.964], [4.21, 8.089, 10.001], [0.164, 4.077, 10.505], [5.901, 0.021, 11.073], [1.884, 8.37, 11.197], [6.38, 8.771, 11.443], [2.356, 2.823, 11.488], [1.869, 11.862, 11.657], [6.327, 2.449, 11.682], [5.971, 5.8, 11.784], [3.404, 6.516, 12.12], [4.395, 3.908, 12.576], [0.441, 9.925, 12.616], [0.083, 7.2, 12.788], [4.182, 1.111, 12.851], [5.672, 10.59, 13.151], [1.53, 4.479, 13.223], [1.206, 1.652, 13.542], [5.214, 7.742, 13.558], [1.941, 6.441, 13.647], [4.028, 9.455, 13.732], [7.983, 3.37, 13.817], [5.896, 0.396, 13.917], [2.75, 11.057, 14.006], [6.708, 5.076, 14.154], [6.288, 2.35, 14.278], [2.373, 8.351, 14.276], [2.952, 1.01, 14.531], [1.014, 10.097, 14.528], [7.039, 7.073, 14.555], [4.98, 4.04, 14.59], [3.643, 5.723, 14.789], [7.63, 11.814, 14.82], [3.254, 2.981, 15.042], [7.365, 9.02, 15.086], [0.801, 6.36, 15.528], [4.703, 0.359, 15.644], [4.5, 9.652, 15.843], [0.485, 3.602, 15.849], [5.904, 6.938, 16.302], [1.886, 0.918, 16.341], [5.521, 4.147, 16.617], [1.536, 10.175, 16.564], [4.225, 5.858, 16.826], [0.213, 11.868, 16.848], [6.217, 8.89, 16.871], [2.196, 2.872, 16.883], [6.963, 1.532, 17.054], [2.949, 7.575, 16.95], [6.578, 10.839, 17.442], [2.57, 4.826, 17.421], [7.327, 3.48, 17.598], [3.309, 9.516, 17.581], [1.293, 6.531, 17.587], [5.293, 0.51, 17.658], [0.003, 8.233, 17.806], [3.973, 2.21, 17.861], [7.639, 5.438, 18.089], [3.606, 11.467, 18.158], [1.042, 2.764, 18.656], [5.03, 8.788, 18.63], [4.787, 6.039, 18.858], [0.766, 0.024, 18.892], [6.223, 3.349, 19.387], [2.205, 9.403, 19.373], [5.807, 0.578, 19.702], [1.817, 6.595, 19.648], [4.516, 2.292, 19.911], [0.525, 8.312, 19.855], [6.531, 5.31, 19.882], [2.5, 11.354, 19.947], [7.248, 10.002, 20.054], [3.228, 3.993, 20.088], [6.895, 7.264, 20.443], [2.858, 1.255, 20.539], [7.59, 11.924, 20.662], [3.624, 5.952, 20.611], [1.582, 2.954, 20.726], [5.571, 8.987, 20.659], [0.295, 4.684, 20.888], [4.246, 10.694, 21.004], [7.943, 1.826, 21.159], [3.882, 7.908, 21.189], [1.31, 11.208, 21.68], [5.351, 5.181, 21.626]]}, "structure_relaxed_in_r2scan": {"lattice_angstrom": [[8.029, 0.0, 0.0], [0.0, 12.044, 0.0], [1.976, -3.411, 37.562]], "species": ["Mo", "Mo", "Mo", "Mo", "Mo", "Mo", "C", "C", "Mo", "C", "C", "Mo", "Mo", "C", "C", "Mo", "C", "C", "Mo", "Mo", "Mo", "Mo", "Mo", "Mo", "Mo", "Mo", "As", "As", "As", "As", "As", "As", "As", "Al", "Al", "Al", "Al", "Al", "Al", "As", "As", "As", "As", "As", "As", "Ga", "Ga", "Ga", "Ga", "Ga", "Ga", "As", "As", "As", "As", "As", "As", "Al", "Al", "Al", "Al", "Al", "Al", "As", "As", "As", "As", "As", "As", "Ga", "Ga", "Ga", "Ga", "Ga", "Ga", "As", "As", "As", "As", "As", "As", "Al", "Al", "Al", "Al", "Al", "Al", "As", "As", "As", "As", "As", "As", "Ga", "Ga", "Ga", "Ga", "Ga", "Ga", "As", "As", "As", "As", "As", "As", "Al", "Al", "Al", "Al", "Al", "Al", "As", "As", "As", "As", "As", "As", "Ga", "Ga", "Ga", "Ga", "Ga", "Ga", "As", "As", "As", "As", "As", "As", "As", "Mo", "Mo", "Mo", "Mo", "Mo", "Mo", "Mo", "Mo", "Mo", "C", "C", "C", "C", "Mo", "Mo", "Mo", "Mo", "C", "C", "C", "C", "Mo", "Mo", "Mo", "Mo", "Mo", "Mo", "Mo", "Mo", "Mo", "Mo", "Mo", "Mo", "C", "C", "C", "C", "Mo", "Mo", "Mo", "Mo", "C", "C", "C", "C", "Mo", "Mo", "Mo", "Mo", "Mo", "Mo", "Mo", "Mo", "Mo", "Mo", "Mo", "Mo", "C", "C", "C", "C", "Mo", "Mo", "Mo", "Mo", "C", "C", "C", "C", "Mo", "Mo", "Mo", "Mo", "Mo", "Mo"], "cartesian_positions_angstrom": [[7.213, 11.975, -15.666], [3.236, 5.926, -15.611], [0.662, 9.254, -15.097], [4.585, 3.254, -15.0], [4.24, 0.401, -14.88], [0.272, 6.462, -14.751], [4.978, 5.312, -14.601], [6.969, 8.207, -14.573], [5.589, 9.885, -14.598], [0.881, 11.206, -14.557], [2.948, 2.139, -14.488], [1.647, 3.865, -14.203], [1.219, 1.126, -14.083], [5.978, 11.764, -13.955], [2.058, 5.849, -13.814], [5.332, 7.225, -13.816], [7.984, 2.752, -13.729], [4.021, 8.967, -13.741], [6.735, 4.41, -13.716], [2.757, 10.663, -13.672], [2.369, 7.803, -13.51], [6.272, 1.672, -13.339], [3.764, 4.977, -12.942], [7.611, 11.169, -12.866], [7.68, 8.623, -12.617], [3.624, 2.092, -12.554], [7.425, 6.184, -12.12], [1.809, 0.048, -11.595], [5.518, 3.668, -11.521], [1.868, 3.952, -11.476], [5.462, 7.743, -11.326], [5.625, 0.24, -11.276], [1.765, 8.173, -11.106], [6.429, 10.009, -10.413], [2.105, 1.992, -9.979], [1.957, 5.99, -9.969], [5.903, 5.753, -9.902], [2.157, 10.198, -9.872], [6.048, 1.993, -9.718], [4.298, 10.069, -8.689], [0.071, 10.103, -8.55], [7.967, 5.972, -8.531], [0.109, 2.026, -8.495], [3.93, 5.955, -8.477], [3.998, 2.009, -8.4], [4.042, 8.087, -7.187], [8.036, 8.055, -7.141], [4.081, 11.964, -7.108], [8.053, 12.039, -7.072], [0.002, 4.024, -7.066], [3.96, 4.012, -7.007], [6.053, 0.006, -5.652], [6.013, 4.009, -5.659], [6.025, 8.034, -5.702], [2.052, -0.015, -5.68], [1.97, 4.017, -5.618], [2.031, 8.035, -5.716], [6.022, 10.037, -4.256], [6.022, 2.007, -4.256], [6.022, 6.022, -4.256], [2.007, 10.037, -4.256], [2.007, 2.007, -4.256], [2.007, 6.022, -4.256], [0.0, 10.037, -2.844], [0.0, 2.007, -2.844], [0.0, 6.022, -2.844], [4.015, 10.037, -2.844], [4.015, 2.007, -2.844], [4.015, 6.022, -2.844], [0.0, 0.0, -1.422], [8.029, 4.015, -1.422], [8.029, 8.029, -1.422], [4.015, 12.044, -1.422], [4.015, 4.015, -1.422], [4.015, 8.029, -1.422], [6.022, 0.0, 0.0], [6.022, 4.015, 0.0], [6.022, 8.029, 0.0], [2.007, 0.0, 0.0], [2.007, 4.015, 0.0], [2.007, 8.029, 0.0], [6.022, 10.037, 1.411], [6.022, 2.007, 1.411], [6.022, 6.022, 1.411], [2.007, 10.037, 1.411], [2.007, 2.007, 1.411], [2.007, 6.022, 1.411], [0.0, 10.037, 2.822], [0.0, 2.007, 2.822], [0.0, 6.022, 2.822], [4.015, 10.037, 2.822], [4.015, 2.007, 2.822], [4.015, 6.022, 2.822], [0.0, 0.0, 4.245], [8.029, 4.015, 4.245], [8.029, 8.029, 4.245], [4.015, 12.044, 4.245], [4.015, 4.015, 4.245], [4.015, 8.029, 4.245], [6.021, 0.021, 5.659], [6.02, 3.981, 5.668], [6.009, 8.005, 5.688], [2.01, 0.005, 5.666], [2.0, 4.012, 5.65], [1.997, 7.986, 5.662], [1.986, 10.006, 7.022], [5.926, 10.06, 7.041], [1.983, 2.025, 7.075], [5.989, 5.968, 7.093], [1.942, 5.984, 7.103], [6.101, 1.993, 7.131], [7.971, 10.061, 8.362], [4.016, 2.028, 8.431], [3.933, 10.019, 8.52], [3.963, 6.015, 8.513], [7.964, 5.801, 8.544], [0.074, 2.127, 8.617], [-0.006, 7.961, 9.596], [0.007, -0.009, 9.823], [3.77, 0.049, 9.872], [4.106, 3.989, 9.945], [4.171, 8.053, 10.005], [0.203, 4.031, 10.526], [5.88, -0.058, 11.09], [1.793, 8.348, 11.124], [6.349, 8.793, 11.488], [2.354, 2.736, 11.497], [1.858, 11.815, 11.684], [6.265, 2.458, 11.69], [5.912, 5.811, 11.806], [3.355, 6.572, 12.134], [4.336, 3.926, 12.575], [0.435, 9.882, 12.686], [0.066, 7.193, 12.793], [4.208, 1.086, 12.887], [5.702, 10.564, 13.235], [1.519, 4.491, 13.231], [1.23, 1.628, 13.565], [5.18, 7.743, 13.606], [1.924, 6.467, 13.682], [4.002, 9.487, 13.719], [7.977, 3.378, 13.778], [5.904, 0.41, 13.96], [2.695, 11.084, 14.087], [6.665, 5.114, 14.172], [6.298, 2.386, 14.284], [2.387, 8.356, 14.355], [2.998, 1.037, 14.58], [1.02, 10.08, 14.602], [7.044, 7.085, 14.581], [4.966, 4.041, 14.595], [3.646, 5.754, 14.811], [7.654, 11.844, 14.841], [3.207, 3.037, 14.992], [7.362, 9.027, 15.083], [0.792, 6.364, 15.556], [4.735, 0.332, 15.67], [4.527, 9.684, 15.851], [0.494, 3.62, 15.815], [5.921, 6.955, 16.331], [1.93, 0.921, 16.376], [5.518, 4.137, 16.62], [1.564, 10.182, 16.637], [4.246, 5.862, 16.849], [0.236, 11.881, 16.865], [6.244, 8.904, 16.887], [2.212, 2.884, 16.875], [6.99, 1.547, 17.045], [2.958, 7.595, 16.973], [6.618, 10.843, 17.506], [2.594, 4.826, 17.438], [7.361, 3.496, 17.618], [3.351, 9.541, 17.597], [1.333, 6.527, 17.626], [5.356, 0.529, 17.702], [0.052, 8.242, 17.81], [3.992, 2.234, 17.867], [7.653, 5.462, 18.073], [3.675, 11.49, 18.183], [1.064, 2.775, 18.681], [5.046, 8.81, 18.638], [4.841, 6.059, 18.876], [0.831, 0.057, 18.903], [6.274, 3.387, 19.428], [2.241, 9.423, 19.4], [5.879, 0.61, 19.747], [1.864, 6.606, 19.684], [4.565, 2.318, 19.924], [0.557, 8.329, 19.852], [6.584, 5.354, 19.892], [2.544, 11.373, 19.963], [7.314, 10.049, 20.041], [3.282, 4.016, 20.044], [6.947, 7.291, 20.474], [2.957, 1.264, 20.575], [7.667, 11.97, 20.696], [3.688, 5.96, 20.644], [1.682, 2.987, 20.749], [5.643, 9.035, 20.662], [0.349, 4.722, 20.9], [4.325, 10.722, 20.984], [8.034, 1.871, 21.197], [3.962, 7.93, 21.175], [1.384, 11.239, 21.725], [5.399, 5.222, 21.691]]}}], "notes_on_the_results": {"notes": ["in cell 2 the two interfaces together are rich in the semiconductor's anions, as the search could choose among a face's endings and add atoms; a real contact with fewer to draw on could have another barrier", "the search could add or remove atoms at the chemical potentials given, as if from a reservoir, and the interface energy includes what that gained; had the two crystals been their only source, with pure elements left over or the alloy's proportions shifted, the same cells would give 2.09 J/m², or less if those elements reacted in turn", "along (001) this ordered alloy is a stack of pure planes, and the search tried only three of each face's four endings, so which parent compound's layer meets the contact, and a surplus of up to a plane, may come from that limit or from only a slight preference"]}, "run_times": ["structure search with the learned potential PET-MAD, 3 runs (204 to 239 atoms): 910 to 1,189 s each on 16 vCPUs (AMD EPYC).", "r²SCAN relaxation in our DFT code (239 atoms): 454 s on 60 vCPUs (AMD EPYC).", "r²SCAN single point in our DFT code (239 atoms): 365 s on 60 vCPUs (AMD EPYC).", "r²SCAN relaxation in our DFT code (205 atoms): 459 s on 16 vCPUs (AMD EPYC).", "r²SCAN single point in our DFT code (205 atoms): 286 s on 60 vCPUs (AMD EPYC)."]}